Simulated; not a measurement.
{"material": "amorphous W₇₅Zr₂₅", "nominal_atomic_percent": {"W": 75.0, "Zr": 25.0}, "how_its_cells_were_made": "The learned potential PET-MAD-S 1.6 cooled 6 melts of about 100 atoms (starting temperature 3000 to 3500 K) at 23 to 220 K/ps, with its pressure corrected to DFT's, to 45% of their starting temperature, and then to 300 K in a few ps. VASP, in r²SCAN at one k-point, without spin, then relaxed each glass's atoms and volume at 0 K. So fast a quench leaves more disorder than a real glass has, and the composition may really crystallise or unmix.", "cell": "Number 3 of 6. One cell's values scatter about the glass's.", "atoms_in_the_cell": {"W": 75, "Zr": 25}, "structure": {"method": "A learned potential's quench, relaxed in r²SCAN by VASP.", "cubic_cell_side_angstrom": 12.188, "positions_angstrom": {"W": [[3.05, 1.24, 7.62], [10.58, 8.81, 3.39], [1.07, 8.96, 4.54], [9.13, 3.55, 5.85], [8.88, 10.8, 4.43], [0.64, 0.81, 8.5], [1.97, 11.14, 3.36], [8.02, 10.13, 11.73], [4.68, 11.08, 7.53], [5.74, 1.2, 7.43], [4.92, 5.74, 7.05], [2.42, 6.37, 8.28], [5.73, 9.55, 1.06], [6.73, 3.45, 7.09], [8.11, 5.72, 7.11], [4.08, 8.57, 7.89], [6.12, 12.02, 12.06], [0.75, 11.34, 10.69], [10.52, 9.33, 5.95], [9.48, 4.09, 2.93], [10.99, 2.25, 7.14], [4.65, 0.48, 9.9], [9.54, 10.14, 8.37], [6.33, 11.95, 5.0], [10.37, 8.58, 0.81], [4.46, 3.19, 5.73], [9.89, 11.62, 1.57], [2.57, 5.25, 10.71], [2.38, 3.3, 3.84], [10.23, 2.59, 0.91], [0.17, 3.97, 2.24], [10.9, 4.79, 7.61], [3.8, 0.65, 5.12], [11.45, 6.37, 2.9], [6.21, 9.66, 3.8], [0.18, 10.97, 1.16], [4.03, 10.08, 5.23], [2.95, 7.46, 5.74], [5.26, 4.52, 11.46], [9.25, 5.66, 9.72], [6.77, 4.99, 9.35], [2.48, 8.34, 10.08], [8.22, 9.2, 2.1], [4.76, 6.61, 9.78], [0.36, 8.63, 11.6], [9.9, 6.15, 5.08], [6.31, 4.87, 1.63], [10.36, 0.42, 9.22], [0.93, 3.58, 8.83], [6.57, 2.26, 10.43], [8.15, 8.0, 4.76], [5.59, 7.65, 5.45], [8.81, 6.6, 2.46], [4.85, 2.81, 2.85], [9.97, 7.45, 7.82], [10.44, 10.68, 11.04], [1.67, 6.07, 3.62], [8.7, 2.94, 8.81], [7.44, 11.73, 2.25], [6.24, 7.28, 2.62], [8.85, 1.01, 11.38], [11.74, 1.0, 11.9], [11.97, 1.39, 2.67], [11.67, 11.28, 3.97], [11.65, 4.08, 4.8], [6.79, 2.2, 4.56], [1.07, 6.3, 0.61], [4.66, 1.92, 0.24], [0.59, 3.77, 11.82], [0.87, 8.66, 2.05], [2.73, 10.97, 9.22], [9.87, 8.15, 10.44], [11.06, 11.86, 6.56], [10.86, 3.18, 10.19], [8.27, 3.97, 11.65]], "Zr": [[0.94, 1.44, 5.36], [3.09, 10.6, 0.19], [2.18, 1.35, 1.61], [0.18, 6.91, 6.24], [4.24, 5.53, 3.9], [7.39, 11.73, 9.4], [7.17, 7.88, 8.76], [7.06, 5.05, 4.48], [4.04, 7.16, 0.38], [2.07, 4.52, 6.29], [7.34, 2.19, 1.46], [9.64, 1.38, 3.96], [8.45, 0.74, 6.78], [2.34, 1.82, 10.7], [1.67, 10.85, 6.51], [10.47, 5.57, 0.2], [12.14, 6.29, 9.8], [3.6, 8.62, 2.94], [4.18, 3.62, 8.86], [7.15, 9.94, 6.74], [7.32, 7.05, 11.86], [5.27, 9.52, 10.42], [4.67, 11.96, 2.56], [3.09, 4.25, 1.2], [12.18, 9.34, 8.67]]}}, "density": {"method": "The volume that VASP's r²SCAN gave after the learned potential's quench.", "known_error": "Against 31 measured amorphous metals it was 3% high on average, and its root-mean-square error in a change was 9%.", "g_per_cm3": 14.7}, "resistivity": {"method": "Calculated by the Kubo–Greenwood formula, in r²SCAN without spin, by our plane-wave PAW DFT code, at 500 eV on a shifted 3×3×3 mesh. The formula's delta function is broadened to a half-width of 0.1 eV at 1/e of its height. The conductivity is averaged over the axes. The structure is VASP's relaxed one, with no thermal motion, so the temperature enters only by the Fermi function. Spin–orbit coupling, localisation beyond the cell, and a real sample's impurities, voids and surfaces are left out.", "known_error": "It narrowly missed our bar on 93 measured amorphous metals with under 40% of Mn, Fe and Co. It was about 10% low on average, and the root-mean-square error of the logarithm was 26% (32% among films), against 53% for one constant. By a split made afterwards, the 71 that are based on transition metals give 21% against 28%, with 83% of clearly different pairs in the right order, where our bar is 85%. All ten that measure over 300 µΩ cm came out at 0.4 to 0.7 of that. Only one of the 93 held nitrogen, and none was a boride or phosphide of an early transition metal.", "at_300_k_microohm_cm": 142.0, "at_other_broadenings_microohm_cm": {"0.05 eV": 142.0, "0.2 eV": 143.0, "0.4 eV": 137.0}, "notes_on_the_results": {"cautions": ["Among the checked alloys that were calculated at 100 to 200 µΩ cm, one constant did as well as this method (22%), so a small difference from another such alloy may not be real."]}}, "density_of_states": {"method": "Our sums over the same levels, in r²SCAN without spin, by our plane-wave PAW DFT code, each broadened by exp(−x²/s²) with s = 0.15 eV, and counting both spins.", "known_error": "It wasn't checked against measurements. A measured Sommerfeld coefficient is larger than the bare one, by the electrons' coupling to vibrations and spins.", "at_the_fermi_level_per_ev_and_atom": 0.75}, "run_times": ["r²SCAN ground state and Kubo–Greenwood sums in our DFT code (100 atoms): 347 s on 16 vCPUs (AMD EPYC)."]}